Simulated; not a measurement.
{"material": "amorphous SiO₂/largely crystalline HfO₂ with an oxide layer of 50% B and 50% V", "family": "dipole layers between amorphous silica and largely crystalline hafnia", "design": {"dopant": "B", "codopant": "V", "share": 50}, "added_cations_1e14_per_cm2": {"B": 3.63, "V": 3.63}, "method": "Learned potentials made this structure. NEP89 quenched the two films, and PET-MAD relaxed them, and then, with every mass set to 25 u, melted the middle of the stack at 5000 K, held it at 3200 K for 4.5 ps, cooled it to 1400 K in 9 ps and then to 100 K, and relaxed it. r²SCAN at 500 eV (PAW, Γ point, dipole correction) then relaxed it for up to 12 steps, towards 0.12 eV/Å. Atoms tagged 0 stayed where the potentials put them, and those tagged 2 moved as one body. The undoped stacks' and crystalline oxides' values were calculated beforehand in the DFT code, with the same PAW files. A threshold shift is the vacuum step of a blank, which is the same stack with a layer of HfO₂, less this stack's.", "check_against_measurements": "This method missed its check: for six elements, differences between mean shifts were 0.32 V off, where 0.25 was allowed and predicting no change gives 0.44. That supports a large change's direction, and not its size. The other quantities are unchecked. No measured shift was compared for B. No measured shift was compared for V.", "limits": "There is no silicon channel, gate metal or fixed charge, and the layer was put at the interface by hand. The potentials have no explicit long-range electrostatics. PET-MAD's energies favour large dipoles more than r²SCAN's do, so it probably exaggerates differences between layers. The slab's free faces can set its gap. The melt's height is fixed by an assumed volume for each oxide, which the added thickness mostly repeats.", "note": "This is one small glass. Its step scatters from glass to glass by 0.6 to 1.2 V, depending on the layer, so only the mean of many is a prediction. A state's shares are as the DFT code divides it among the atoms, and another division would give other shares.", "zero_of_the_shifts": "The blank only adds HfO₂ to HfO₂, which should shift nothing, yet its vacuum step lies 0.26 ± 0.05 V from that of the stack with no layer, for an unknown cause. So the zero of these shifts is unsure by about that much, and those from the blank were mostly more negative than the measured ones. This layer's mean shift is negative from the blank and positive from the stack with no layer, so the calculation doesn't show which way it moves a threshold.", "threshold_shift_of_all_cells_V": {"mean": -0.164, "standard_error": 0.074, "cells": 119, "mean_from_the_stack_with_no_layer": 0.111}, "r2SCAN": {"vacuum_step_hafnia_less_silica_eV": -1.678, "slab_gap_eV": 1.821, "highest_filled_state_shares": {"O": 0.95, "Si": 0.0, "Hf": 0.05, "B": 0.0, "V": 0.0}, "lowest_empty_state_shares": {"O": 0.26, "Si": 0.0, "Hf": 0.02, "B": 0.01, "V": 0.71}, "threshold_shift_V": 0.68, "largest_force_left_eV_per_angstrom": 0.119, "dopants": {"B": {"effective_coordination_number": 2.97, "oxygen_bond_angstrom": 1.37, "share_of_its_oxygens_on_Si": 0.25, "share_of_its_oxygens_on_Hf": 0.33}, "V": {"effective_coordination_number": 3.73, "oxygen_bond_angstrom": 1.719, "share_of_its_oxygens_on_Si": 0.13, "share_of_its_oxygens_on_Hf": 0.33}}, "Si_O_Si_bridges": 45, "oxygens_on_one_Si": 6, "O_O_bonds": 0}, "structure_from_the_learned_potentials": {"cell_angstrom": [10.5, 10.5, 30.0], "elements": "O O Si Si Si Si O Si O O O Si O O O O O O O O Si Si Si Si O O O O O O O Si O O O O O O Si O Si O O O Si Si Si Si O O Si Si Si O O O Si O O O O O O Si Si Si O O O O O O Hf O O O Hf O Hf O O Hf Hf O Hf O O O O Hf O Hf Hf O O O O O O O O O O O O O O O O Hf O O Hf Hf O Hf O O O O Hf Hf Hf O Hf Hf Hf Hf O O O O O O Hf O O O O Hf Hf O O Hf O B B O V O O O O O O B O O O V O O O B O V V O", "tags": "010000111110011101010010010000100010011011011011111011111011000100110000112111222221222122211122112221212111111212222112121212211211222112112121111111111111111111111111", "positions_angstrom": [[1.488, 1.186, 7.276], [3.844, 1.569, 10.127], [5.208, 3.607, 6.62], [2.001, 6.512, 8.84], [0.108, 1.765, 7.97], [2.524, 10.424, 7.05], [0.026, 3.93, 11.309], [8.989, 1.194, 11.904], [4.768, 3.025, 12.186], [3.578, 0.682, 12.599], [8.352, 2.684, 11.611], [10.142, 4.735, 8.27], [2.964, 9.984, 8.568], [9.089, 7.943, 10.469], [4.401, 9.612, 10.69], [8.294, 0.307, 13.097], [0.076, 7.246, 5.476], [9.425, 5.673, 16.92], [6.92, 10.474, 6.488], [4.439, 8.805, 13.355], [5.449, 0.636, 6.822], [6.545, 5.991, 6.761], [5.429, 4.402, 11.662], [3.738, 6.014, 6.484], [5.057, 3.62, 8.236], [6.646, 4.131, 10.524], [7.717, 6.801, 6.005], [5.443, 2.107, 6.143], [2.614, 6.814, 5.652], [1.752, 9.341, 6.118], [2.26, 7.058, 10.305], [5.653, 4.68, 9.299], [9.348, 0.839, 7.461], [1.266, 7.563, 7.844], [7.043, 9.233, 11.406], [9.539, 5.99, 7.449], [3.376, 6.123, 8.069], [2.235, 8.917, 12.068], [2.704, 5.73, 14.27], [9.103, 8.836, 6.591], [3.696, 9.617, 12.18], [0.48, 1.909, 9.572], [10.342, 3.314, 7.49], [0.076, 1.427, 12.133], [8.925, 4.15, 11.005], [9.23, 7.217, 6.405], [3.626, 2.008, 11.667], [7.61, 9.308, 12.957], [4.534, 5.091, 10.439], [8.992, 4.389, 9.385], [0.734, 2.503, 11.097], [4.172, 0.146, 9.447], [1.883, 7.351, 11.842], [8.629, 5.595, 11.759], [1.752, 4.441, 14.108], [0.355, 6.987, 12.161], [9.275, 7.09, 11.862], [7.96, 9.428, 8.685], [2.227, 2.776, 11.615], [8.937, 0.233, 10.589], [6.523, 4.466, 6.194], [3.907, 4.44, 6.057], [3.986, 0.092, 6.302], [8.228, 9.317, 10.257], [1.427, 7.761, 6.228], [8.323, 10.082, 7.259], [5.835, 5.342, 12.875], [2.793, 6.458, 12.848], [5.176, 6.732, 6.294], [1.083, 5.178, 8.88], [6.45, 5.825, 8.412], [5.37, 0.556, 8.441], [7.571, 1.701, 20.41], [4.271, 3.751, 20.067], [7.486, 4.312, 22.702], [0.887, 10.393, 15.787], [7.744, 6.75, 16.792], [9.177, 5.491, 20.744], [7.487, 8.092, 24.081], [0.491, 6.846, 22.499], [3.986, 4.317, 22.711], [5.737, 5.428, 22.985], [3.985, 8.095, 24.086], [9.198, 8.09, 20.723], [5.737, 0.184, 22.993], [0.486, 4.316, 22.711], [9.236, 1.547, 24.473], [4.941, 9.391, 18.243], [2.235, 1.551, 24.481], [3.986, 2.847, 24.105], [5.737, 1.549, 24.471], [0.292, 6.629, 20.394], [7.448, 7.006, 20.433], [2.934, 2.533, 15.029], [2.237, 9.244, 24.518], [2.236, 3.996, 24.524], [0.674, 2.5, 15.04], [6.341, 0.985, 16.549], [9.233, 3.992, 24.523], [0.489, 9.57, 22.701], [3.979, 1.598, 22.518], [0.231, 7.845, 18.773], [2.235, 6.801, 24.464], [4.966, 8.037, 15.579], [7.485, 1.594, 22.516], [9.475, 2.747, 19.966], [1.934, 2.83, 19.972], [6.001, 5.622, 20.799], [7.608, 5.749, 18.713], [4.044, 6.526, 16.742], [3.988, 4.692, 17.792], [3.974, 6.846, 22.5], [9.288, 9.372, 19.183], [0.488, 8.094, 24.086], [5.738, 9.24, 24.513], [2.236, 0.19, 22.999], [7.486, 9.566, 22.695], [0.44, 5.076, 18.815], [5.726, 0.973, 20.778], [3.985, 9.571, 22.701], [0.641, 6.802, 17.067], [0.486, 2.847, 24.105], [3.829, 1.81, 20.442], [9.238, 6.797, 24.453], [0.541, 1.392, 20.297], [9.236, 5.427, 22.985], [2.236, 5.434, 22.99], [5.67, 4.802, 18.976], [7.875, 0.536, 18.676], [5.74, 3.993, 24.524], [7.987, 8.266, 18.073], [2.318, 0.468, 20.877], [5.735, 6.8, 24.451], [0.488, 1.599, 22.518], [7.486, 2.845, 24.101], [0.254, 0.13, 18.835], [9.146, 0.328, 20.868], [9.235, 9.237, 24.511], [2.096, 5.723, 20.797], [9.031, 4.229, 18.691], [9.238, 0.184, 22.994], [2.406, 6.552, 18.02], [7.485, 6.84, 22.497], [2.489, 4.609, 19.189], [8.663, 8.062, 13.028], [10.251, 9.73, 16.074], [5.393, 8.32, 19.017], [6.594, 9.127, 14.202], [4.792, 0.374, 17.332], [6.716, 3.741, 14.857], [8.656, 2.694, 17.207], [3.52, 0.323, 16.286], [5.091, 7.063, 18.549], [10.177, 8.378, 16.195], [6.154, 8.499, 20.121], [5.306, 8.642, 14.409], [7.037, 3.307, 19.279], [4.18, 5.423, 14.928], [9.054, 10.488, 16.282], [6.175, 5.205, 14.667], [7.482, 6.33, 14.823], [2.112, 6.629, 15.527], [1.641, 2.103, 17.459], [1.791, 3.2, 14.65], [6.037, 5.619, 16.707], [1.802, 1.438, 16.019], [8.009, 1.146, 17.05], [4.322, 1.499, 18.457]]}, "structure_after_r2SCAN": {"cell_angstrom": [10.5, 10.5, 30.0], "elements": "O O Si Si Si Si O Si O O O Si O O O O O O O O Si Si Si Si O O O O O O O Si O O O O O O Si O Si O O O Si Si Si Si O O Si Si Si O O O Si O O O O O O Si Si Si O O O O O O Hf O O O Hf O Hf O O Hf Hf O Hf O O O O Hf O Hf Hf O O O O O O O O O O O O O O O O Hf O O Hf Hf O Hf O O O O Hf Hf Hf O Hf Hf Hf Hf O O O O O O Hf O O O O Hf Hf O O Hf O B B O V O O O O O O B O O O V O O O B O V V O", "tags": "010000111110011101010010010000100010011011011011111011111011000100110000112111222221222122211122112221212111111212222112121212211211222112112121111111111111111111111111", "positions_angstrom": [[1.488, 1.186, 7.276], [3.842, 1.561, 10.141], [5.208, 3.607, 6.62], [2.001, 6.512, 8.84], [0.108, 1.765, 7.97], [2.524, 10.424, 7.05], [0.094, 3.96, 11.302], [8.974, 1.282, 11.893], [4.78, 3.046, 12.179], [3.674, 0.676, 12.606], [8.387, 2.799, 11.671], [10.142, 4.735, 8.27], [2.964, 9.984, 8.568], [9.186, 8.067, 10.494], [4.451, 9.603, 10.665], [8.304, 0.383, 13.084], [0.076, 7.246, 5.476], [9.426, 5.809, 16.773], [6.92, 10.474, 6.488], [4.556, 8.798, 13.286], [5.449, 0.636, 6.822], [6.545, 5.991, 6.761], [5.418, 4.421, 11.632], [3.738, 6.014, 6.484], [5.057, 3.62, 8.236], [6.639, 4.138, 10.519], [7.717, 6.801, 6.005], [5.443, 2.107, 6.143], [2.614, 6.814, 5.652], [1.752, 9.341, 6.118], [2.266, 7.112, 10.277], [5.653, 4.68, 9.299], [9.348, 0.839, 7.461], [1.266, 7.563, 7.844], [7.082, 9.245, 11.42], [9.539, 5.99, 7.449], [3.376, 6.123, 8.069], [2.293, 8.965, 12.073], [2.742, 5.778, 14.169], [9.103, 8.836, 6.591], [3.774, 9.623, 12.157], [0.497, 1.919, 9.567], [10.342, 3.314, 7.49], [0.068, 1.438, 12.099], [8.999, 4.224, 11.029], [9.23, 7.217, 6.405], [3.654, 2.005, 11.682], [7.678, 9.369, 12.95], [4.513, 5.094, 10.419], [9.012, 4.415, 9.409], [0.757, 2.509, 11.082], [4.172, 0.146, 9.447], [1.939, 7.408, 11.814], [8.703, 5.687, 11.741], [1.73, 4.545, 13.981], [0.425, 7.044, 12.183], [9.352, 7.18, 11.865], [7.96, 9.428, 8.685], [2.236, 2.738, 11.658], [8.839, 0.366, 10.552], [6.523, 4.466, 6.194], [3.907, 4.44, 6.057], [3.986, 0.092, 6.302], [8.245, 9.387, 10.253], [1.427, 7.761, 6.228], [8.323, 10.082, 7.259], [5.82, 5.39, 12.825], [2.898, 6.509, 12.759], [5.176, 6.732, 6.294], [1.083, 5.178, 8.88], [6.45, 5.825, 8.412], [5.37, 0.556, 8.441], [7.63, 1.856, 20.227], [4.316, 3.888, 19.949], [7.531, 4.525, 22.521], [0.972, 10.455, 15.512], [7.735, 6.877, 16.639], [9.229, 5.675, 20.569], [7.532, 8.306, 23.9], [0.536, 7.059, 22.318], [4.031, 4.531, 22.53], [5.782, 5.642, 22.804], [4.029, 8.309, 23.906], [9.245, 8.272, 20.523], [5.782, 0.397, 22.812], [0.531, 4.53, 22.53], [9.281, 1.76, 24.293], [5.061, 9.548, 17.988], [2.28, 1.765, 24.3], [4.031, 3.061, 23.924], [5.781, 1.762, 24.29], [0.343, 6.816, 20.221], [7.483, 7.205, 20.249], [2.988, 2.607, 14.69], [2.281, 9.457, 24.337], [2.281, 4.209, 24.343], [0.735, 2.504, 14.762], [6.448, 1.145, 16.329], [9.278, 4.205, 24.342], [0.534, 9.784, 22.52], [4.024, 1.812, 22.337], [0.289, 8.005, 18.586], [2.28, 7.015, 24.284], [5.054, 8.06, 15.508], [7.53, 1.807, 22.335], [9.53, 2.911, 19.786], [1.978, 2.949, 19.687], [6.034, 5.818, 20.635], [7.641, 5.918, 18.574], [4.073, 6.603, 16.616], [4.028, 4.801, 17.674], [4.019, 7.06, 22.32], [9.354, 9.534, 18.966], [0.533, 8.307, 23.905], [5.783, 9.453, 24.332], [2.281, 0.403, 22.818], [7.531, 9.78, 22.514], [0.484, 5.256, 18.646], [5.785, 1.127, 20.599], [4.029, 9.784, 22.52], [0.672, 6.902, 16.913], [0.531, 3.06, 23.925], [3.894, 1.949, 20.243], [9.282, 7.01, 24.272], [0.59, 1.542, 20.112], [9.281, 5.641, 22.804], [2.281, 5.647, 22.809], [5.718, 4.944, 18.847], [7.945, 0.716, 18.47], [5.784, 4.207, 24.343], [8.028, 8.42, 17.895], [2.367, 0.646, 20.703], [5.779, 7.013, 24.271], [0.533, 1.812, 22.338], [7.531, 3.058, 23.921], [0.329, 0.286, 18.651], [9.195, 0.496, 20.678], [9.28, 9.45, 24.33], [2.129, 5.884, 20.644], [9.069, 4.409, 18.547], [9.283, 0.397, 22.813], [2.444, 6.682, 17.887], [7.53, 7.054, 22.316], [2.533, 4.763, 19.054], [8.758, 8.15, 13.042], [10.341, 9.823, 15.864], [5.462, 8.487, 18.806], [6.678, 9.185, 14.204], [4.909, 0.537, 17.104], [6.749, 3.752, 14.748], [8.732, 2.844, 17.041], [3.67, 0.451, 16.015], [5.166, 7.221, 18.352], [10.246, 8.48, 16.018], [6.172, 8.679, 19.943], [5.401, 8.673, 14.35], [7.096, 3.466, 19.114], [4.195, 5.433, 14.853], [9.169, 10.606, 16.148], [6.204, 5.22, 14.59], [7.511, 6.357, 14.696], [2.151, 6.711, 15.394], [1.778, 2.111, 17.156], [1.814, 3.252, 14.383], [6.084, 5.655, 16.59], [1.935, 1.469, 15.713], [8.113, 1.298, 16.844], [4.427, 1.638, 18.251]]}, "run_times": ["melt and quench of 2 cells with the learned potential PET-MAD, 64 runs (168 atoms): 3,073 to 8,856 s each on 4 vCPUs (AMD EPYC, Intel Xeon).", "r²SCAN relaxation, 128 runs (168 atoms): 133 to 904 s each on 16 vCPUs (AMD EPYC, Intel Xeon).", "HSE06 single point, 4 runs (168 atoms): 426 to 1,150 s each on 16 vCPUs (AMD EPYC, Intel Xeon)."]}